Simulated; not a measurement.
{"formula": "C9H3BrOS2", "space_group": "P-1", "property": "effective masses", "method": {"name": "r²SCAN+rVV10 without spin–orbit coupling or phonons, as the bare bands' conductivity masses, averaged over each edge's carriers at 300 K", "program": "The DFT code and BoltzTraP2 26.3.1"}, "notes": ["A carrier's mass is the harmonic mean over directions.", "The distance to the next band is the least at one k-point, among the states within 0.1 eV of the edge.", "A density-of-states mass gives the effective density of states at 300 K, and can lie under the conductivity mass where a band isn't parabolic.", "Values are capped at 50 mₑ. A heavier mass is only rough, and the interpolation's noise can make it far too light.", "Coordinates of k are in the reciprocal axes of the conventional cell.", "The remaining notes are on the crystal's structure and ground state.", "In a crystal of molecules, the gap in r²SCAN+rVV10 was typically 35 to 45% narrower than by G₀W₀ in our tests."], "values": {"electron_mass_mₑ": 10, "electron_masses_by_direction_mₑ": {"at 4° from b": 5.2, "at 13° from the normal to the bc plane": 16, "at 6° from the normal to the ab plane": 33}, "electron_density_of_states_mass_mₑ": 8.0, "effective_density_of_conduction_states_at_300_K_per_cm3": 5.7e+20, "conduction_bottom_at": "zone-boundary point k = (0, 0.5, 0.5)", "distance_to_the_next_conduction_band_eV": 0.01, "hole_mass_mₑ": 23, "hole_masses_by_direction_mₑ": {"along [1−10]": 9.6, "at 9° from [11−1]": 44, "at 4° from [111]": "over 50"}, "hole_density_of_states_mass_mₑ": 11, "effective_density_of_valence_states_at_300_K_per_cm3": 9.4e+20, "valence_top_at": "zone-boundary point k = (0, 0, 0.5)", "distance_to_the_next_valence_band_eV": 0.05}, "structure": {"cell": {"a": 7.662, "b": 7.722, "c": 15.397, "alpha": 82.72, "beta": 80.64, "gamma": 73.62}, "sites": [["C", "2i", 0.0497, 0.5338, 0.2217], ["C", "2i", 0.1156, 0.6185, 0.1454], ["C", "2i", 0.1484, 0.7995, 0.1155], ["C", "2i", 0.1452, 0.3141, 0.4535], ["C", "2i", 0.1511, 0.335, 0.0968], ["C", "2i", 0.1703, 0.2056, 0.5386], ["C", "2i", 0.1736, 0.5042, 0.074], ["C", "2i", 0.2046, 0.0495, 0.6858], ["C", "2i", 0.2268, 0.781, 0.0219], ["C", "2i", 0.2455, 0.6083, 0.9982], ["C", "2i", 0.3277, 0.3499, 0.4242], ["C", "2i", 0.3444, 0.1832, 0.5607], ["C", "2i", 0.3362, 0.5844, 0.912], ["C", "2i", 0.3618, 0.0944, 0.6456], ["C", "2i", 0.3855, 0.7362, 0.8717], ["C", "2i", 0.3801, 0.7086, 0.5352], ["C", "2i", 0.4085, 0.4359, 0.3527], ["C", "2i", 0.4487, 0.268, 0.4884], ["H", "2i", -0.0029, 0.5826, 0.286], ["H", "2i", 0.1783, -0.0174, 0.7505], ["H", "2i", 0.1825, 0.2202, 0.0583], ["H", "2i", 0.2604, 0.7527, 0.5014], ["H", "2i", 0.3503, 0.5104, 0.2952], ["H", "2i", 0.4583, 0.7535, 0.8063], ["O", "2i", 0.0072, 0.364, 0.4169], ["O", "2i", 0.1216, 0.9301, 0.1579], ["S", "2i", 0.0332, 0.1162, 0.6201], ["S", "2i", 0.0596, 0.3144, 0.2069], ["S", "2i", 0.321, 0.9099, 0.9392], ["S", "2i", 0.3667, 0.5848, 0.6368], ["Br", "2i", 0.3903, 0.3676, 0.8577], ["Br", "2i", 0.4245, 0.9541, 0.2999]], "relaxed_in": "r²SCAN+rVV10", "starting_structure": "a measured one from the Crystallography Open Database"}, "ground_state": {"method": "r²SCAN+rVV10", "program": "dft", "energy_above_hull_meV_per_atom": 332, "magnetic_order": "none"}, "notes_on_the_results": {"notes": ["Holes, whose edge lies at the zone-boundary point k = (0, 0, 0.5): 9.59 mₑ along [1−10], 44.2 at 9° from [11−1] and 190 at 4° from [111], with a harmonic mean of 22.7. Their density-of-states mass, with all bands and valleys, is 11.2 mₑ. At the edge's own wavevector, the next band lies 0.19 eV lower. Among the states within 0.1 eV of the edge, that vertical distance falls to about 0.05 eV.", "The remaining notes are on the crystal's structure and ground state.", "Its volume ends 8% smaller than in the measured structure from which it began. The calculation leaves out thermal and zero-point expansion."], "on_the_method": {"known_error": "We have no test on crystals of molecules or on bands as narrow as its electrons' and holes', whose masses depend strongly on the functional, and whose real carriers often hop as small polarons."}}, "run_times": {"this_property": ["r²SCAN+rVV10 single point with band energies, 6 runs (64 atoms, 12 k-points): from 20 s (bands at 38 k-points) to 2.0 min (bands at 320 k-points) on 16 vCPUs, summing to 6.2 min.", "BoltzTraP2, band interpolation and Boltzmann transport (64 atoms, 8 bands, 287 irreducible k-points): 4 s on 4 vCPUs (AMD EPYC).", "Together these used 1.7 vCPU-hours."]}}